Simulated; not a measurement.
{"series": "The Al–Cu system: Hall coefficients", "what_changes": "the structure, and the share of Cu where the formulas differ", "about": "These values are gathered from the members' own records, and the series may have further members that aren't given here. A pair of members is compared in the methods that have both. The methods disagree on it if two put it in opposite orders, each by more than any stated margin, and it's otherwise too close to tell if one is within that margin. Signs are counted likewise. A percentage is null where the mean size is within the margin. Agreement between methods doesn't show that they're right.", "quantities": [{"quantity": "the mean weak-field Hall coefficient at 295 K, for equal mean free paths, in 1e-10 m³/C", "methods_and_checks": ["Plane-wave PAW DFT, on perfect crystals at zero pressure, some of which may really be disordered, or stable only at another pressure or temperature. The main method is r²SCAN. Every method takes the main one's 0 K lattice. The transport is semiclassical, and the scattering isn't calculated: all states are assumed to have equal paths. The mean is a third of the Hall tensor's trace, and is negative for electrons. Our Hall coefficients missed their lab check, which was fixed beforehand for equal paths. In 15 nonmagnetic compounds at room temperature, two of them silicides and none an aluminide, the main method's differed from the measured ones by a median 59%, with one sign wrong, and 5 of 14 elements' signs were wrong too. For equal times the compounds' differed by 57%, with no sign wrong. With the phonons' own scattering they differed by 39%, with no sign wrong, in the 14 that gave a value. Most of the measurements are of films or were read off figures, and three doubtful ones were left out. Other studies of three of our worst misses, which we looked for only afterwards, differ from those used by up to tenfold and lie nearer to ours, so these figures may overstate our errors up to twofold."], "members": [{"member": "CuAl2 (I4/mcm)", "note": "In HSE06 the program warned of a possible lower state, with a gap or unpaired spins, though true metals can get that warning too. None was searched for. For a field along at least one axis, the Hall coefficient's sign depends on the scattering. In r²SCAN its bands' parts of the mean Hall coefficient for equal paths nearly cancel, so unequal scattering could change even its sign.", "r²SCAN": 0.595, "PBEsol": 0.607, "LAK": 0.671, "HSE06": 0.657}, {"member": "Cu2Al3 (P-3m1)", "r²SCAN": 2.74, "PBEsol": 1.86, "LAK": 2.88, "HSE06": 2.55}, {"member": "CuAl (C2/m)", "note": "In HSE06 the program warned of a possible lower state, with a gap or unpaired spins, though true metals can get that warning too. None was searched for.", "r²SCAN": 1.34, "PBEsol": 1.26, "LAK": 1.42, "HSE06": 1.44}, {"member": "Cu3Al (Fm-3m)", "note": "In HSE06 the program warned of a possible lower state, with a gap or unpaired spins, though true metals can get that warning too. None was searched for. Its lattice has imaginary harmonic phonons at 295 K in PBEsol and RPBE, of up to 3.7i meV. Whether the real crystal keeps this structure wasn't calculated.", "r²SCAN": 0.492, "PBEsol": 0.477, "LAK": 0.508, "HSE06": 0.479}, {"member": "Cu3Al (Pmmn)", "note": "In HSE06 the program warned of a possible lower state, with a gap or unpaired spins, though true metals can get that warning too. None was searched for.", "r²SCAN": 0.478, "PBEsol": 0.481, "LAK": 0.519, "HSE06": 0.445}, {"member": "Cu4Al (P2_13)", "note": "The mean Hall coefficient's sign depends on the scattering: r²SCAN's for equal paths is the opposite of that for equal times, and so may be wrong.", "r²SCAN": 3.17, "PBEsol": 2.99, "LAK": 3.42, "HSE06": 2.99}], "agreement": {"margin": 0.05, "all methods": {"on_each_member's_sign": {"agree": 6, "disagree": 0}, "on_each_pair's_order": {"agree": 14, "disagree": 0, "too_close_to_tell": 1}}, "PBEsol against r²SCAN": {"on_each_member's_sign": {"agree": 6, "disagree": 0}, "on_each_pair's_order": {"agree": 14, "disagree": 0, "too_close_to_tell": 1}, "mean_difference": -0.19, "mean_absolute_difference_as_percent_of_the_mean_size": 13.3, "mean_absolute_difference_in_changes_between_members_as_percent_of_their_mean_size": 24.2}, "LAK against r²SCAN": {"on_each_member's_sign": {"agree": 6, "disagree": 0}, "on_each_pair's_order": {"agree": 14, "disagree": 0, "too_close_to_tell": 1}, "mean_difference": 0.1, "mean_absolute_difference_as_percent_of_the_mean_size": 6.8, "mean_absolute_difference_in_changes_between_members_as_percent_of_their_mean_size": 7.0}, "HSE06 against r²SCAN": {"on_each_member's_sign": {"agree": 6, "disagree": 0}, "on_each_pair's_order": {"agree": 14, "disagree": 0, "too_close_to_tell": 1}, "mean_difference": -0.0423, "mean_absolute_difference_as_percent_of_the_mean_size": 6.6, "mean_absolute_difference_in_changes_between_members_as_percent_of_their_mean_size": 10.5}}}, {"quantity": "the mean weak-field Hall coefficient at 295 K, for equal relaxation times, in 1e-10 m³/C", "methods_and_checks": ["Plane-wave PAW DFT, on perfect crystals at zero pressure, some of which may really be disordered, or stable only at another pressure or temperature. The main method is r²SCAN. Every method takes the main one's 0 K lattice. The transport is semiclassical, and the scattering isn't calculated: all states are assumed to have equal times. The mean is a third of the Hall tensor's trace, and is negative for electrons. Our Hall coefficients missed their lab check, which was fixed beforehand for equal paths. In 15 nonmagnetic compounds at room temperature, two of them silicides and none an aluminide, the main method's differed from the measured ones by a median 59%, with one sign wrong, and 5 of 14 elements' signs were wrong too. For equal times the compounds' differed by 57%, with no sign wrong. With the phonons' own scattering they differed by 39%, with no sign wrong, in the 14 that gave a value. Most of the measurements are of films or were read off figures, and three doubtful ones were left out. Other studies of three of our worst misses, which we looked for only afterwards, differ from those used by up to tenfold and lie nearer to ours, so these figures may overstate our errors up to twofold."], "members": [{"member": "CuAl2 (I4/mcm)", "note": "In HSE06 the program warned of a possible lower state, with a gap or unpaired spins, though true metals can get that warning too. None was searched for. For a field along at least one axis, the Hall coefficient's sign depends on the scattering. In r²SCAN its bands' parts of the mean Hall coefficient for equal paths nearly cancel, so unequal scattering could change even its sign.", "r²SCAN": 0.441, "PBEsol": 0.366, "LAK": 0.539, "HSE06": 0.388}, {"member": "Cu2Al3 (P-3m1)", "r²SCAN": 1.96, "PBEsol": 1.78, "LAK": 2.08, "HSE06": 1.89}, {"member": "CuAl (C2/m)", "note": "In HSE06 the program warned of a possible lower state, with a gap or unpaired spins, though true metals can get that warning too. None was searched for.", "r²SCAN": 0.764, "PBEsol": 0.709, "LAK": 0.791, "HSE06": 0.679}, {"member": "Cu3Al (Fm-3m)", "note": "In HSE06 the program warned of a possible lower state, with a gap or unpaired spins, though true metals can get that warning too. None was searched for. Its lattice has imaginary harmonic phonons at 295 K in PBEsol and RPBE, of up to 3.7i meV. Whether the real crystal keeps this structure wasn't calculated.", "r²SCAN": 0.25, "PBEsol": 0.234, "LAK": 0.27, "HSE06": 0.178}, {"member": "Cu3Al (Pmmn)", "note": "In HSE06 the program warned of a possible lower state, with a gap or unpaired spins, though true metals can get that warning too. None was searched for.", "r²SCAN": 0.573, "PBEsol": 0.531, "LAK": 0.635, "HSE06": 0.481}, {"member": "Cu4Al (P2_13)", "note": "The mean Hall coefficient's sign depends on the scattering: r²SCAN's for equal paths is the opposite of that for equal times, and so may be wrong.", "r²SCAN": -1.32, "PBEsol": -1.59, "LAK": -1.06, "HSE06": -1.57}], "agreement": {"margin": 0.05, "all methods": {"on_each_member's_sign": {"agree": 6, "disagree": 0}, "on_each_pair's_order": {"agree": 15, "disagree": 0}}, "PBEsol against r²SCAN": {"on_each_member's_sign": {"agree": 6, "disagree": 0}, "on_each_pair's_order": {"agree": 15, "disagree": 0}, "mean_difference": -0.106, "mean_absolute_difference_as_percent_of_the_mean_size": 12.0, "mean_absolute_difference_in_changes_between_members_as_percent_of_their_mean_size": 9.4}, "LAK against r²SCAN": {"on_each_member's_sign": {"agree": 6, "disagree": 0}, "on_each_pair's_order": {"agree": 15, "disagree": 0}, "mean_difference": 0.0978, "mean_absolute_difference_as_percent_of_the_mean_size": 11.1, "mean_absolute_difference_in_changes_between_members_as_percent_of_their_mean_size": 8.4}, "HSE06 against r²SCAN": {"on_each_member's_sign": {"agree": 6, "disagree": 0}, "on_each_pair's_order": {"agree": 15, "disagree": 0}, "mean_difference": -0.104, "mean_absolute_difference_as_percent_of_the_mean_size": 11.7, "mean_absolute_difference_in_changes_between_members_as_percent_of_their_mean_size": 5.9}}}, {"quantity": "the mean weak-field Hall coefficient at 295 K, for the phonons' own scattering, in 1e-10 m³/C", "methods_and_checks": ["Plane-wave PAW DFT, on perfect crystals at zero pressure, some of which may really be disordered, or stable only at another pressure or temperature. The main method is r²SCAN. The linearised Boltzmann equation was solved at 295 K, at each functional's own 0 K lattice and without spin–orbit coupling, with harmonic phonons and their couplings from density-functional perturbation theory. It leaves out thermal expansion, anharmonicity, defects and all other scattering. The mean is a third of the Hall tensor's trace, and is negative for electrons. Our Hall coefficients missed their lab check, which was fixed beforehand for equal paths. In 15 nonmagnetic compounds at room temperature, two of them silicides and none an aluminide, the main method's differed from the measured ones by a median 59%, with one sign wrong, and 5 of 14 elements' signs were wrong too. For equal times the compounds' differed by 57%, with no sign wrong. With the phonons' own scattering they differed by 39%, with no sign wrong, in the 14 that gave a value. Most of the measurements are of films or were read off figures, and three doubtful ones were left out. Other studies of three of our worst misses, which we looked for only afterwards, differ from those used by up to tenfold and lie nearer to ours, so these figures may overstate our errors up to twofold."], "members": [{"member": "CuAl2 (I4/mcm)", "note": "In HSE06 the program warned of a possible lower state, with a gap or unpaired spins, though true metals can get that warning too. None was searched for.", "r²SCAN": 0.322}, {"member": "Cu2Al3 (P-3m1)", "r²SCAN": 2.48}, {"member": "CuAl (C2/m)", "note": "In HSE06 the program warned of a possible lower state, with a gap or unpaired spins, though true metals can get that warning too. None was searched for.", "r²SCAN": 0.746}, {"member": "Cu3Al (Fm-3m)", "note": "In HSE06 the program warned of a possible lower state, with a gap or unpaired spins, though true metals can get that warning too. None was searched for. Its lattice has imaginary harmonic phonons at 295 K in PBEsol and RPBE, of up to 3.7i meV. Whether the real crystal keeps this structure wasn't calculated. In r²SCAN the program warned that its phonons hadn't converged with their meshes. There's no value in PBEsol and RPBE.", "r²SCAN": 0.317}, {"member": "Cu3Al (Pmmn)", "note": "In HSE06 the program warned of a possible lower state, with a gap or unpaired spins, though true metals can get that warning too. None was searched for.", "r²SCAN": 0.643}]}, {"quantity": "the transverse magnetoresistance at 295 K, in 10 T and for a path of 10 nm, in %", "methods_and_checks": ["Plane-wave PAW DFT, on perfect crystals at zero pressure, some of which may really be disordered, or stable only at another pressure or temperature. The main method is r²SCAN. Every method takes the main one's 0 K lattice. The transport is semiclassical, and the scattering isn't calculated: all states are assumed to have equal paths. It's a mean over three axes at right angles, and has no lab check."], "members": [{"member": "CuAl2 (I4/mcm)", "note": "In HSE06 the program warned of a possible lower state, with a gap or unpaired spins, though true metals can get that warning too. None was searched for.", "r²SCAN": 2.3, "PBEsol": 2.5, "LAK": 2.3, "HSE06": 2.4}, {"member": "Cu2Al3 (P-3m1)", "r²SCAN": 0.92, "PBEsol": 1.1, "LAK": 0.89, "HSE06": 0.99}, {"member": "CuAl (C2/m)", "note": "In HSE06 the program warned of a possible lower state, with a gap or unpaired spins, though true metals can get that warning too. None was searched for.", "r²SCAN": 1.7, "PBEsol": 1.8, "LAK": 1.7, "HSE06": 1.8}, {"member": "Cu3Al (Fm-3m)", "note": "In HSE06 the program warned of a possible lower state, with a gap or unpaired spins, though true metals can get that warning too. None was searched for. Its lattice has imaginary harmonic phonons at 295 K in PBEsol and RPBE, of up to 3.7i meV. Whether the real crystal keeps this structure wasn't calculated.", "r²SCAN": 0.7, "PBEsol": 0.74, "LAK": 0.74, "HSE06": 0.96}, {"member": "Cu3Al (Pmmn)", "note": "In HSE06 the program warned of a possible lower state, with a gap or unpaired spins, though true metals can get that warning too. None was searched for.", "r²SCAN": 1.8, "PBEsol": 1.9, "LAK": 1.8, "HSE06": 1.9}, {"member": "Cu4Al (P2_13)", "r²SCAN": 2.3, "PBEsol": 2.5, "LAK": 2.2, "HSE06": 2.3}], "agreement": {"margin": 0.01, "all methods": {"on_each_member's_sign": {"agree": 6, "disagree": 0}, "on_each_pair's_order": {"agree": 14, "disagree": 0, "too_close_to_tell": 1}}, "PBEsol against r²SCAN": {"on_each_member's_sign": {"agree": 6, "disagree": 0}, "on_each_pair's_order": {"agree": 14, "disagree": 0, "too_close_to_tell": 1}, "mean_difference": 0.137, "mean_absolute_difference_as_percent_of_the_mean_size": 8.4, "mean_absolute_difference_in_changes_between_members_as_percent_of_their_mean_size": 9.6}, "LAK against r²SCAN": {"on_each_member's_sign": {"agree": 6, "disagree": 0}, "on_each_pair's_order": {"agree": 14, "disagree": 0, "too_close_to_tell": 1}, "mean_difference": -0.015, "mean_absolute_difference_as_percent_of_the_mean_size": 1.7, "mean_absolute_difference_in_changes_between_members_as_percent_of_their_mean_size": 6.5}, "HSE06 against r²SCAN": {"on_each_member's_sign": {"agree": 6, "disagree": 0}, "on_each_pair's_order": {"agree": 14, "disagree": 0, "too_close_to_tell": 1}, "mean_difference": 0.105, "mean_absolute_difference_as_percent_of_the_mean_size": 6.5, "mean_absolute_difference_in_changes_between_members_as_percent_of_their_mean_size": 11.4}}}]}